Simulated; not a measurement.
{"formula": "GdTa7O19", "space_group": "P-6c2", "property": "surface energy and band edges", "of": {"face": "(1 0 -1 0)", "terminations": ["2 O, with GdO2 at 0.47 Å beneath it as cut", "O, with Ta2O2 at 0.24 Å beneath it as cut"]}, "method": {"name": "r²SCAN on a slab", "program": "dft"}, "notes": ["The cut breaks 9.7 Ta–O (1.98 to 2.06 Å) and 3.2 Gd–O (2.41 Å) bonds per nm², for the two new faces together.", "The slab's two sides differ, so its energy and stress are their means, and any pair of numbers is in the order of the terminations.", "The slab is bare and stoichiometric. A learned potential (PET-OMat, with Tb for Gd) chose its cut.", "The values leave out spin–orbit coupling.", "The remaining notes are on the crystal's structure and ground state.", "In a wide-gap oxide of Ti, V, Nb, Ta, Mo or W, the gap in r²SCAN is typically 0 to 15% below the measured edge of absorption, by our tests.", "With spin–orbit coupling a gap in r²SCAN is usually too narrow, so it needn't be nearer the real one than the gap without.", "r²SCAN can choose the wrong magnetic order, or give one to a crystal that really has none."], "caution": "Some of these results are doubtful; see the notes after them.", "values": {"mean_surface_energy_J_per_m2": null, "ionisation_energy_eV": null, "electron_affinity_eV": null}, "structure": {"cell": {"a": 6.219, "c": 19.933}, "sites": [["Gd", "2a", 0, 0, 0], ["Ta", "2c", "1/3", "2/3", 0], ["Ta", "12l", 0.0268, 0.3338, 0.1559], ["O", "4g", 0, 0, 0.1315], ["O", "4h", "1/3", "2/3", 0.1669], ["O", "6k", 0.044, 0.2899, 0.25], ["O", "12l", 0.0969, 0.3809, 0.0563], ["O", "12l", 0.4205, 0.0871, 0.6534]], "relaxed_in": "r²SCAN", "starting_structure": "a calculated one from the Materials Project", "slab": {"atoms": 162, "thickness_A": 16.2, "surface_cell": {"a": 6.22, "b": 19.93, "gamma": 90.0}}}, "ground_state": {"method": "r²SCAN", "program": "dft", "energy_above_hull_meV_per_atom": 0, "magnetic_order": "ferromagnetic", "kind_of_order_is_decided_in_this_method": false}, "notes_on_the_results": {"notes": ["As cut, the slab has an electric field inside, from a polar cut or from charge that passes between its sides, and it wasn't relaxed. Another termination of this face needn't have one. Such a field tilts a slab's levels, and makes its energy depend on its thickness. So its figures are unreliable, and none is given as a value.", "The remaining notes are on the crystal's structure and ground state.", "The magnetic order is undecided, since the lowest states are too close to rank with confidence.", "The ground state's band edges weren't searched for again with spin–orbit coupling, so its gap with that may be too wide."], "on_the_method": {"known_error": "None applies, since it gives no value."}}, "run_times": {"this_property": ["The learned potential PET-OMat, first guess at the structure, which DFT may not use (54 atoms): 9 s on 4 vCPUs (Intel Xeon).", "The learned potential PET-OMat, screening and relaxations of candidate slabs, 10 runs: from 11 s (at most 96 atoms) to 12 min (at most 200 atoms, 5 faces) on 16 vCPUs, summing to 39 min.", "r²SCAN single point, 14 runs (spin-polarised): from 48 s (54 atoms, 24 k-points) to 25 min (270 atoms, 4 k-points, cell with vacuum) on 16 vCPUs (AMD EPYC), summing to 2.4 h.", "r²SCAN single point, 6 runs (spin-polarised): from 5.3 min (54 atoms, 351 k-points) to 75 min (270 atoms, 27 k-points, cell with vacuum) on 32 vCPUs, summing to 3.0 h.", "r²SCAN single point, 4 runs (54 atoms, spin-polarised): from 1.7 min (20 k-points) to 10 min (40 k-points) on 4 vCPUs, summing to 18 min.", "r²SCAN relaxation in a fixed cell, 2 runs (3 k-points, spin-polarised, cell with vacuum, 8 steps): 3.0 min (108 atoms) and 6.3 min (162 atoms) on 16 vCPUs.", "r²SCAN single point with band energies, 2 runs (spin-polarised): 33 s (54 atoms, 32 k-points, bands at 1 k-point) and 7.8 min (162 atoms, 4 k-points, bands at 11 k-points, cell with vacuum) on 16 vCPUs (AMD EPYC).", "r²SCAN single point with band energies (54 atoms, 9 k-points, bands at 1 k-point, spin-polarised): 54 s on 4 vCPUs (AMD EPYC).", "HSE06 single point with band energies (54 atoms, 9 k-points, bands at 1 k-point, spin-polarised): 48 s on 32 vCPUs (AMD EPYC).", "HSE06 single point (108 atoms, 2 k-points, spin-polarised, cell with vacuum): 5.3 min on 16 vCPUs (AMD EPYC).", "r²SCAN single point, out of memory, 2 runs (270 atoms, 27 k-points, spin-polarised, cell with vacuum): 14 to 16 s each on 16 vCPUs.", "Together these used 153 vCPU-hours.", "These runs were for 7 cuts of its faces together."]}}